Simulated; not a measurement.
{"formula": "BiSbF8", "space_group": "P2_1/m", "property": "orbital make-up of the electronic states", "method": {"name": "r²SCAN+rVV10, with Löwdin's projections of the states", "program": "our DFT code", "known_error": "In our tests on 61 crystals, our DFT code and VASP agreed within 0.05 eV on a centre and 1 point on a share nine times in ten, but another choice of orbitals often changes a share by 10 to 60% of itself, and typically moves a centre by 0.1 eV, or by 0.3 for an early metal's d and 0.7 for a metal's p."}, "notes": ["Our DFT code projects the states on free atoms' orbitals, made orthogonal by Löwdin's method, and our own script averages over energy, so counts and shares are approximate.", "A shell's centre is the mean energy of the middle 80% of its filled states, over all its element's atoms, and its marks are the means around their 10% and 90% points. Its count includes its share of the bonds, so a formally empty shell has one too.", "What a shell has below the lowest energy that is counted, as in the 2s bands of N, O and F, is left out, so its count can be short.", "Energies are from the valence-band top, and states are counted down to −12 eV, or −17 for Bi 6s and Sb 5s. A shell may have gaps between its marks, so its centre is a mean and needn't be a level. Weight in a distant band can pull a mark far out, and the centre too.", "The shares of the highest filled and the lowest empty state are means over any states that are degenerate with them. Those within 0.3 eV can differ, since a flatter band nearby can outweigh that state.", "The rest of the states lies in shells that aren't named, such as most elements' outer s, or in no orbital, as between the atoms.", "These states are calculated without spin–orbit coupling, which would split Bi 6p and Sb 5p.", "The remaining notes are on the crystal's structure and ground state.", "Without spin–orbit coupling, the gap in r²SCAN+rVV10 of a compound of Pb, Bi or Po can be far wider than the real one, as it is in PbTe and Bi₂Te₃.", "With spin–orbit coupling a gap in r²SCAN+rVV10 is usually too narrow, so it needn't be nearer the real one than the gap without."], "structure": {"cell": {"a": 6.265, "b": 6.631, "c": 7.128, "beta": 105.08}, "sites": [["Bi", "2e", 0.0764, 0.25, 0.4198], ["Sb", "2e", 0.6901, 0.25, 0.8118], ["F", "2e", 0.446, 0.25, 0.9137], ["F", "2e", 0.506, 0.25, 0.5545], ["F", "2e", 0.8831, 0.25, 0.068], ["F", "2e", 0.9546, 0.25, 0.7208], ["F", "4f", 0.1954, 0.5309, 0.6088], ["F", "4f", 0.2868, 0.0341, 0.1986]], "relaxed_in": "r²SCAN+rVV10", "starting_structure": "a guess, made by putting other elements into another crystal's structure, and relaxing or resizing it with learned potentials"}, "values": {"filled_shells": {"Bi 6s": {"electrons_per_atom": 1.9, "centre_eV": -6.86, "lower_mark_eV": -9.2, "upper_mark_eV": -0.3}, "Bi 6p": {"electrons_per_atom": 0.9, "centre_eV": -3.75, "lower_mark_eV": -5.6, "upper_mark_eV": -1.6}, "Sb 5s": {"electrons_per_atom": 0.6, "centre_eV": -8.27, "lower_mark_eV": -9.0, "upper_mark_eV": -7.4}, "Sb 5p": {"electrons_per_atom": 0.8, "centre_eV": -5.05, "lower_mark_eV": -5.6, "upper_mark_eV": -3.3}, "F 2p": {"electrons_per_atom": 5.6, "centre_eV": -2.76, "lower_mark_eV": -5.3, "upper_mark_eV": -1.3}}, "shares_within_0.3_eV_of_the_valence_band_top_percent": {"F 2p": 71, "Bi 6s": 23, "Bi 6p": 4, "the rest": 2}, "shares_within_0.3_eV_of_the_conduction_band_bottom_percent": {"Sb 5s": 35, "Bi 6p": 28, "F 2p": 27, "Bi 6s": 1, "Sb 5p": 1, "the rest": 9}, "shares_of_the_highest_filled_state_percent": {"F 2p": 69, "Bi 6s": 25, "Bi 6p": 4, "the rest": 1}, "shares_of_the_lowest_empty_state_percent": {"Sb 5s": 33, "Bi 6p": 32, "F 2p": 25, "Sb 5p": 1, "Bi 6s": 1, "the rest": 10}}, "ground_state": {"method": "r²SCAN+rVV10", "program": "our DFT code", "energy_above_hull_meV_per_atom": 0, "magnetic_order": "none"}, "notes_on_the_results": {"notes": ["The remaining notes are on the crystal's structure and ground state.", "The crystal's relaxation began in space group P-1 with 20 atoms in the primitive cell, and ended within 0.03 Å of the higher symmetry of space group P2_1/m.", "An estimate puts this formula's other structure higher. It rests on a stored DFT result in our DFT code's r²SCAN+D4, shifted by a fit to the scale of our DFT code's r²SCAN+rVV10. Only the shift depends on a structure that a learned potential relaxed."]}, "run_times": {"this_property": ["Our DFT code, r²SCAN+rVV10 single point with density of states (20 atoms, 4×4×4 k-mesh, 648-point k-mesh for the density of states): 62 s on 16 vCPUs (AMD EPYC)."]}}